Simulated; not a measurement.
{"material": "MoSSe (S–Mo–Se from the bottom) on MoSSe (Se–Mo–S from the bottom), parallel, in a vertical field", "series": ["MoSSe (S–Mo–Se from the bottom) on MoSSe (Se–Mo–S from the bottom), parallel: the vertical field changes"], "method": "Plane-wave PAW DFT in VASP, for free-standing layers, in r²SCAN+rVV10, rev-vdW-DF2 and LDA at 380 eV and 12×12 k-points. Each method's structures were relaxed with no field or carriers, and their atoms are held, so only the electrons respond. A uniform field is applied across the layers, with a dipole correction. The stated field is the one in the vacuum, which is D/ε₀, and is positive upward. HSE06 gives single points on the r²SCAN+rVV10 structures, at 350 eV and 9×9 k-points. Levels are generalised Kohn–Sham ones, on the mesh and the lines of symmetry, or for HSE06 on its mesh and at the main method's edges and valleys. There is no spin or spin–orbit coupling. Each layer's type of structure is assumed, and it may never have been made in that form. The FFT grids are set by hand, so that compared runs share them, and VASP warns wherever one is under its accurate size.", "definitions": "A stacking's letters are its planes' sites from the bottom, with capitals for the anions and a space between layers. Two layers are parallel if the sites run the same way from the first plane of each to its second. In the eclipsed stacking the facing anions lie over each other, and the hollow ones are a third and two thirds of the cell's long diagonal from it. The bridge lies midway between the hollows. The second hollow is the first's mirror image, and so has these gaps and energies, and the opposite steps, at the opposite fields. The potential's step is the electrostatic potential in the vacuum above less that below, and so is positive where the dipole points up. Here the applied field's own drop is taken out, so the step has the layers' own dipole and the induced one. The screened thickness is the step's slope against the field, which for a uniform slab is its thickness times 1 − 1/ε. A gap is null where it wasn't calculated, or where the vacuum's own levels come near the conduction edge. Each list runs over the stated points.", "known_errors": ["The response to a field wasn't checked against measurements. With no field, r²SCAN+rVV10's steps are 10% off measured ones in bilayers and 20% in thicker stacks, for BN and dichalcogenides. It puts MoS₂'s above those of WS₂, MoSe₂ and WSe₂, where the one study of all four puts it lowest.", "With the atoms held, the lattice's own response is missing.", "Band edges and gaps weren't checked against measurements. These methods' gaps, HSE06's included, are usually under a free layer's quasiparticle gap."], "fields_V_per_nm": [-2, -1, -0.4, 0, 0.4, 1, 2], "first hollow (AbA BcB)": {"potential's_step_mV": {"r²SCAN+rVV10": [-2206.5, -1136.2, -494.2, -66.1, 362.0, 1003.9, 2074.1], "LDA": [-2267.8, -1184.4, -534.5, -101.1, 332.3, 982.1, 2065.7], "HSE06": [-2179.9, null, null, -60.6, null, null, 2058.4]}, "screened_thickness_A": {"r²SCAN+rVV10": 10.7, "LDA": 10.83, "HSE06": 10.6}, "gap_eV": {"r²SCAN+rVV10": [0.967, 1.022, 1.031, 1.01, 0.988, 0.954, 0.894], "LDA": [0.781, 0.782, 0.777, 0.772, 0.765, 0.751, 0.723], "HSE06": [1.359, null, null, 1.417, null, null, 1.292]}}, "energies_meV_per_cell": {"the bridge over the first hollow (AbA BcB)": {"r²SCAN+rVV10": [16.48, 16.16, 15.97, 15.84, 15.7, 15.5, 15.16], "LDA": [22.22, 21.76, 21.48, 21.28, 21.09, 20.78, 20.26]}}, "r²SCAN+rVV10_structure_of_the_first_hollow": {"cell_A": [[2.802, -1.6178, 0.0], [2.802, 1.6178, 0.0], [0.0, 0.0, 24.0]], "fractional_positions": {"Se": "0.0000 0.0000 0.3021; 0.3333 0.3333 0.6980", "Mo": "0.3333 0.3333 0.3726; 0.6667 0.6667 0.6274", "S": "0.0000 0.0000 0.4362; 0.3333 0.3333 0.5638"}}, "run_times": ["r²SCAN+rVV10 relaxation in VASP, 3 runs (3 to 6 atoms): 90 to 251 s each on 8 vCPUs (AMD EPYC).", "r²SCAN+rVV10 relaxation in VASP (6 atoms): 186 s on 16 vCPUs (Intel Xeon).", "r²SCAN+rVV10 single point and bands in a field in VASP, 6 runs (6 atoms): 94 to 150 s each on 16 vCPUs (AMD EPYC).", "r²SCAN+rVV10 single point and bands in VASP (6 atoms): 138 s on 16 vCPUs (AMD EPYC).", "r²SCAN+rVV10 single point and bands in a field in VASP, 6 runs (6 atoms): 82 to 153 s each on 32 vCPUs (AMD EPYC).", "r²SCAN+rVV10 single point and bands in VASP (6 atoms): 108 s on 32 vCPUs (AMD EPYC).", "rev-vdW-DF2 relaxation in VASP, 3 runs (3 to 6 atoms): 106 to 332 s each on 8 vCPUs (AMD EPYC, Intel Xeon).", "rev-vdW-DF2 single point and bands in a field in VASP, 6 runs (6 atoms): 66 to 153 s each on 8 vCPUs (AMD EPYC, Intel Xeon).", "rev-vdW-DF2 single point and bands in VASP (6 atoms): 140 s on 8 vCPUs (Intel Xeon).", "rev-vdW-DF2 single point and bands in a field in VASP, 6 runs (6 atoms): 63 to 109 s each on 16 vCPUs (AMD EPYC, Intel Xeon).", "rev-vdW-DF2 single point and bands in VASP (6 atoms): 130 s on 16 vCPUs (AMD EPYC).", "LDA relaxation in VASP, 3 runs (3 to 6 atoms): 43 to 331 s each on 8 vCPUs (AMD EPYC, Intel Xeon).", "LDA single point and bands in a field in VASP, 6 runs (6 atoms): 53 to 136 s each on 8 vCPUs (AMD EPYC, Intel Xeon).", "LDA single point and bands in VASP (6 atoms): 117 s on 8 vCPUs (AMD EPYC).", "LDA single point and bands in a field in VASP, 6 runs (6 atoms): 50 to 98 s each on 16 vCPUs (AMD EPYC, Intel Xeon).", "LDA single point and bands in VASP (6 atoms): 79 s on 16 vCPUs (AMD EPYC).", "HSE06-D3(BJ) single point in VASP, 3 runs (6 atoms): 297 to 548 s each on 32 vCPUs (AMD EPYC)."]}